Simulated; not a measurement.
{"step": "AlFI3* → AlI3* + F*", "face": "Al₃Ti(110)", "about": "Part of a network of reactions for the thermal atomic layer deposition of Al3Ti on itself. The slab was cut from the crystal at rev-vdW-DF2's lattice (a = 3.833, c = 8.610 Å), and is 8.1 Å thick, with its lowest 57% of atoms held and Al outermost. In rev-vdW-DF2 it had the lowest surface energy of 23 endings of 9 low-index faces that aren't polar, each in its smallest cell, at chemical potentials midway between those of the film's equilibria with its two neighbouring solids. In rev-vdW-DF2's tests of this slab with Cl, CO and an adatom, a finer k-mesh than the energies' moved an energy of adsorption by up to 0.03 eV (1.9%), a wider cell (where the site was the same) by 0.007 eV (0.5%), and more held layers by 0.07 eV (4.5%), where the percentages are of those energies' mean size.", "method": "Plane-wave PAW DFT in our DFT code. rev-vdW-DF2 made the structures and vibrations, from starts that learned potentials proposed, and r²SCAN+rVV10, optB88-vdW and RPBE are single points on those structures. optB88-vdW is close kin to rev-vdW-DF2, so their agreement shows little, and RPBE has no dispersion, so it binds large fragments too weakly. A star marks what is adsorbed. Each fragment is alone in its cell on a clean face, where a film that grows is crowded and rough. Energies are electronic, with no zero-point energy unless they say so. The slab is Al66Ti18, with its lowest 48 atoms held, in a cell of 1.40 nm² by 27.5 Å, with a dipole correction. Its k-mesh is 2×2 shifted for structures and 3×3 shifted for energies, which are extrapolated from a Gaussian smearing of 0.2 eV. Each energy had a search for lower electronic states. rev-vdW-DF2's also tested for a magnet, and the other methods have spin only where it found one. Wavenumbers are with the slab held still, so by the reduced mass the stretch of a bond to one of its atoms is too low, by up to about half where that atom is much the lighter. Reactants and products are each at their lowest found, and apart, from runs that aren't among those timed here. For a metal complex that any cycle doses, a whole silane, H2, O2, O3 and N2O, that is only among the forms in which it lands from the gas. Atoms count as bonded within 1.22 times the sum of their covalent radii plus 0.1 Å, and hollows of different stacking aren't told apart.", "search": "The learned potential PET-MAD began 36 scans and 80 guesses with the bonds half made, and refined the lowest, which it also tried at 24 other places. Another learned potential climbed from 32 copies of the lowest tops. DFT tried 2 of the lowest paths, and a lower one may exist. Moves between sites and conformers are taken to be faster than the step. One calculator jumped between all these structures, which is the likely cause of any warning on its trajectory's energy.", "known_errors": ["Against 15 barriers of small molecules on Ru, Rh, Ir and NiAl, derived from measurements (three are those of functionals that match molecular beams, one of them RPBE), the mean absolute error was 0.41 eV (46% of the mean size) in rev-vdW-DF2, 0.50 (55%) in r²SCAN+rVV10, 0.35 (39%) in optB88-vdW and 0.16 (18%) in RPBE. On average rev-vdW-DF2 put the 7 from the gas 0.56 eV (77%) too low, the 5 splittings on the surface 0.29 eV (31%) too low and the 3 recombinations 0.28 eV (22%) too high. In rev-vdW-DF2, 29 differences between them of over 0.2 eV (0.87 on average) were 58% off, and 86% had the right sign. So rev-vdW-DF2 missed our pass mark (0.2 eV and 25%, with differences under 50% off and 85% right in sign). RPBE met it. Trends between faces are barely tested. No measured case had a halogen, a precursor or a large ligand, or was on Mo or a silicide.", "In all 26 whole reactions that were checked against tabulated enthalpies (of metal halides, carbonyls and RuO₄), all four methods put the way from the gaseous precursor to the film too far uphill, by a mean 1.6 to 1.9 eV a molecule (47% to 57% of the mean size). Their spread doesn't show this error, and how it's shared among the steps is unknown.", "A random 162 steps were searched again on PET-MAD alone, about three times as hard and from another seed. In rev-vdW-DF2 its top was over 0.1 eV lower (about 14% of a typical barrier) in 24, and that much higher in 11. Only 10 of the lower ones were converged saddles that lead to the products, and those were at most 0.5 eV lower.", "As a test of the program alone, VASP made r²SCAN+rVV10 single points on the same structures for 1099 steps of smaller fragments without spin. Its barriers differed from our DFT code's by a mean 0.004 eV (0.6% of their mean size), and by at most 0.03."], "outcome": "On the lowest proposed path DFT couldn't converge this step's saddle, so the barrier is only an estimate, which may be too high or too low. The top is no stationary point: DFT relaxed it with its reacting coordinates held where PET-MAD's path was highest, and with springs on any other bond within the adsorbate that was about to part. Its distances from the slab were held too, as a first relaxation slid away from that point or was otherwise unsound. ", "reaction_energy_eV": {"rev-vdW-DF2": -0.5, "r²SCAN+rVV10": -0.46, "optB88-vdW": -0.34, "RPBE": -0.25, "range": "0.25 eV, 65% of their mean size (0.16 eV without RPBE)", "signs": "agree"}, "in_rev-vdW-DF2": {"apart": {"AlFI3*": "F to 1 Al; I to 1 Al (×2)", "AlI3*": "Al to 4 Al and 1 Ti; I to 1 Al (×3)", "F*": "F to 2 Al"}, "at_the_top": {"bonds_to_the_slab_Å": {"I4–Al(s)": [2.84], "I5–Al(s)": [2.87, 3.18]}, "own_bonds_Å": {"Al1–F2": 1.67, "Al1–I3": 2.54, "Al1–I4": 2.65, "Al1–I5": 2.65}, "bader_charge_e": -0.78, "bader_charges_e": {"Al1": 2.19, "F2": -0.88, "I3": -0.7, "I4": -0.7, "I5": -0.7}, "work_function_eV": {"clean": 4.3, "with_it": 4.81}, "largest_move_of_a_slab_atom_Å": 0.17, "wavenumbers_cm-1": "48i 0 17 23 25 56 65 67 85 117 152 181 288 296 781", "structure_Å": "Al1 0.00 0.00 3.23; F2 0.87 0.46 4.58; I3 -2.30 -1.08 3.14; I4 1.63 -2.01 2.68; I5 -0.37 2.55 2.59; Al(s) 0.79 -2.64 0.04; Al(s) 0.80 1.59 0.15; Al(s) -1.94 1.64 -0.02"}}, "notes": ["Past the top further bonds part, to give AlI2* + F* + I*, so the path doesn't end at the equation's products, and any backward rate follows only from detailed balance."], "run_times": ["a search for a fragment's poses with the learned potential PET-MAD (89 atoms): 578 s on 16 vCPUs (AMD EPYC).", "a search for a step's saddles with the learned potential PET-MAD (89 atoms): 3,173 s on 16 vCPUs (AMD EPYC).", "rev-vdW-DF2 search for a saddle and its ends in our DFT code, with the learned potential PET-MAD choosing the steps, 3 runs (89 atoms): 432 to 9,958 s each on 16 vCPUs (AMD EPYC, Intel Xeon).", "rev-vdW-DF2 relaxation of a slab in our DFT code (84 atoms): 22 s on 16 vCPUs (AMD EPYC).", "rev-vdW-DF2 single point on a slab in our DFT code, with a search for lower electronic states, 3 runs (84 to 89 atoms): 15 to 220 s each on 16 vCPUs (AMD EPYC).", "r²SCAN+rVV10 single point on a slab in our DFT code, with a search for lower electronic states, 2 runs (84 to 89 atoms): 85 to 113 s each on 16 vCPUs (AMD EPYC).", "optB88-vdW single point on a slab in our DFT code, with a search for lower electronic states, 2 runs (84 to 89 atoms): 29 to 43 s each on 16 vCPUs (AMD EPYC).", "RPBE single point on a slab in our DFT code, with a search for lower electronic states, 2 runs (84 to 89 atoms): 21 to 65 s each on 16 vCPUs (AMD EPYC, Intel Xeon).", "searches for saddles and their ends with a learned potential, and not DFT (89 atoms): 17 s on one shared H100.", "rev-vdW-DF2 relaxation of a held top in our DFT code, with the learned potential PET-MAD choosing the steps (89 atoms): 44 s on 16 vCPUs (AMD EPYC).", "rev-vdW-DF2 force constants of an adsorbate by finite differences in our DFT code (89 atoms): 515 s on 16 vCPUs (Intel Xeon)."]}